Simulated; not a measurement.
{"formula": "InTe", "space_group": "R3m", "property": "point defect", "of": {"defect": "N on Te's site", "site": ["Te", "3a", 0, 0, 0.2816]}, "method": {"name": "HSE06 supercell at one k-point, with the atoms held where r²SCAN+rVV10 left them after a search in PBEsol, and corrected for its size", "program": "VASP 6.6.1, with our DFT code for the band gap and the permittivities, and pydefect 0.10.1 for the correction"}, "notes": ["Only the nearest neighbours are listed, so longer bonds may be left out.", "The remaining notes are on the crystal's structure and ground state.", "Without spin–orbit coupling, a narrow gap in r²SCAN+rVV10 of a compound of Sb, Te, Hg or Tl can be too wide as well as too narrow."], "caution": "Some of these results are doubtful; see the notes after them.", "values": {"host_band_gap_eV": 1.02, "stable_charges": [0, -1], "transition_levels": [{"charges": "0/-1", "above_valence_band_eV": null, "below_conduction_band_eV": null}]}, "structure": {"cell": {"a": 4.312, "c": 26.659}, "sites": [["In", "3a", 0, 0, 0], ["In", "3a", 0, 0, 0.1042], ["Te", "3a", 0, 0, 0.2816], ["Te", "3a", 0, 0, 0.4894]], "relaxed_in": "r²SCAN+rVV10", "starting_structure": "a calculated one from the Open Quantum Materials Database"}, "ground_state": {"method": "r²SCAN+rVV10", "program": "our DFT code", "energy_above_hull_meV_per_atom": 0, "magnetic_order": "none"}, "notes_on_the_results": {"notes": ["Charges from +1 to −1 were calculated, in a supercell of 48 atoms whose images lie 12.6 Å apart. There, at one mean-value k-point, away from Γ, VASP relaxed nine defect structures with PBEsol, and then, with r²SCAN+rVV10, the best at each charge that the defect held. A relaxation stops, often at its first step in the second functional, once it is predicted to gain under 4 meV more in the first or 8 meV in the second, and that gain is counted. One that runs out of steps may have up to 50 meV left. The size correction (after Kumagai and Oba) uses a static permittivity of 8.7 to 11.7 by axis. Of two sites it is on the one that is lowest at a charge of −1, by 0.01 eV in PBEsol. Its other charges were started only there, and on another site its levels may differ.", "VASP then ran HSE06 on two of the defect's structures and on the perfect cell, with the atoms held. Those are the states that were stable in r²SCAN or might become so, and the hybrid hasn't tested any other charge. The valence-band top is the perfect cell's highest level, moved by r²SCAN's step from its k-point to the true top, and the gap of 1.0 eV is HSE06's by our DFT code. These values leave out spin–orbit coupling, which narrows the ground state's gap by 0.10 eV.", "A carrier is widely spread in the hybrid. In so small a cell its exchange with itself and the size correction then make its level too deep, so that isn't settled. In our tests such acceptors came out 0.15 to 0.35 eV deeper than measured.", "As the Fermi level rises through the gap, the defect's charge goes from 0 to −1. (0/−1) isn't settled, and came out 0.18 eV above the valence-band top and 0.83 eV below the conduction-band bottom. No positive state was found to be stable in the gap.", "Counting from the valence-band top, the study from r²SCAN+rVV10's energies, in the same gap, has (0/−1) at 0.07 eV.", "At a charge of −1, it has 3 In at 2.16 Å, where Te had 3 In at 2.85 Å, and lies 0.6 Å off the site. At a charge of 0, with one unpaired electron, it has 3 In at 2.15 Å, where Te had 3 In at 2.85 Å, and lies 0.8 Å off the site.", "At a charge of 0 a carrier has a wide orbital, which in so small a cell gains up to 0.08 eV too much by exchange with itself, so it may be bound that much less."], "on_the_method": {"known_error": "Only two deep acceptors' levels were checked, which were 0.06 and 0.13 eV deeper than measured."}}, "run_times": {"this_property": ["Our DFT code, r²SCAN single point, 2 runs (4 atoms): 6 s (81 k-points) and 9 s (338 k-points) on 4 vCPUs (AMD EPYC).", "Our DFT code, r²SCAN single point with band energies, 2 runs (4 atoms, 196 k-points): 8 s (bands at 9 k-points) and 13 s (bands at 88 k-points) on 4 vCPUs (AMD EPYC).", "Our DFT code, HSE06 single point with band energies (4 atoms, 100 k-points, bands at 2 k-points): 32 s on 16 vCPUs (AMD EPYC).", "Our DFT code, r²SCAN single point with band energies (4 atoms, 196 k-points, bands at 4 k-points): 9 s on 4 vCPUs (Intel Xeon).", "Our DFT code, r²SCAN DFPT Γ-point phonons, permittivity and Born charges with their ground state (4 atoms, 338 k-points, further k-points of its own for the field's response): 52 s on 16 vCPUs (AMD EPYC).", "pydefect, finite-size charge corrections, 9 runs: 2 to 3 s each on 4 vCPUs (AMD EPYC), summing to 22 s.", "Its runs, timed or not, include those on the perfect crystal, and the semilocal search for the defect's structures."]}}